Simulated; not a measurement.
{"material": "amorphous Zr₂Al₂O₇", "defect": "interstitial Cu", "method": "These results are calculated by density functional theory, in the hybrid HSE06 unless a key names another functional. The film is modelled by 6 periodic cells, with no surface, which were chosen from 8 for a low energy and a wide gap. First the learned potential PET-MAD-S 1.6 quenched them from the melt at about 60 K/ps, with springs to keep hot anions from pairing. r²SCAN then aged each by keeping whichever of over 100 local disturbances lowered it, and r²SCAN+rVV10 relaxed it to zero stress. Plain r²SCAN then relaxed its atoms once more. Each site is a random hollow of a cell. The film only relaxes about the defect, and isn't melted or annealed with it, so an impurity that was there during growth may be bonded otherwise. The search can move the defect by a bond or more, and to another place at each charge. Our plane-wave PAW DFT code relaxed each charge at fixed volume and spin, first in r²SCAN (500 eV) from distorted starts and from the neighbouring charges' structures, and then in HSE06 (450 eV) from the best of those, at Γ. Spin–orbit coupling and zero-point motion are left out. Charged cells have Kumagai and Oba's correction, and vertical levels that of Gake et al., both in our own code, with the film's dielectric constants from perturbation theory in r²SCAN, at Γ in one to three of its cells.", "known_error": "In our tests, mostly on vacancies, H and main-group guests in oxides and nitrides, a site's thermodynamic level in HSE06 moved by 0.05 eV in VASP at the same structures (root mean square), by 0.2 in a cell four times as large, and by 0.2 with 60% more starts, which moved a mean of six sites by 0.1. Most hardly moved, and a few by 1 eV or more. Those starts moved HSE06's vertical levels by 0.4 eV, and formation energies in both HSE06 and r²SCAN by 0.2, apart from two sites in Si₃N₄. Where we compared them, HSE06's gaps of such cells lay from about 1.5 eV under measured ones (SiO₂ and AlN) to about 1 over (Nb₂O₅), so whether a level near an edge is in a real film's gap isn't settled.", "check_against_measurements": "In HSE06, eleven vertical levels in amorphous oxides were 0.9 eV from measured absorption, photoemission and detrapping energies (root mean square), which misses our bar of 0.6, though an absorption also has the attraction that these leave out. The error in a change was 1.2 eV, against 2.1 for predicting none. HSE06's thermodynamic levels in two silicate glasses failed against redox potentials in melts: under 80% of pairs were in order, and changes were worse than predicting none. A melt compensates each charge and these cells don't, and the errors follow the defect's charge, by about 1 eV for each unit.", "definitions": "A level is the Fermi level at which two relaxed charges are equal in energy, whatever barrier lies between them. A vertical level keeps the atoms of its first charge, and has no attraction between electron and hole. Each method's edges are its own highest filled and lowest empty levels of the same cell with nothing added. They can be tail states, and they and the film's own traps can lie on the miscoordinated atoms that a fast quench leaves. U is the level at which a charge gains an electron less that at which it loses one. It is given only at sites where every carrier is on or beside the defect, and the spin on the Cu changes in both steps with no bond between anions made or broken, so its mean needn't be the difference of the mean levels. A carrier counts as spread if under about half of it lies in a sphere of 15 atoms' volume. So small a cell can't hold a shallow, hydrogen-like state. A state with no unpaired electron is spin-restricted. Each method has its own state of each charge, which is the lowest that it found, except that one with a spread carrier has to be 0.7 eV lower to count, and one with a carrier trapped elsewhere 0.5 eV. Charges that weren't tried can be lower, as the film itself can trap further carriers. A bond is any contact within 0.45 Å of the covalent radii's sum that no third atom bridges at over 80°. Formation energies have the Fermi level at the method's own valence edge, and exchange atoms with fcc Cu. They leave out what the glass itself gained, where undoing the defect shows a gain. If the Cu held all the change, its formal valence would be the charge. An atom's spin or share is that in its Voronoi cell.", "charges_tried": ["+3", "+2", "+1", "0", "−1"], "site": "5 of 6", "place_angstrom": [5.9, 10.22, 6.26], "the_host_cells_atoms_by_number_of_bonds_in_r2scan": {"Al": {"4": 6, "5": 8, "6": 6}, "O": {"2": 1, "3": 45, "4": 22, "5": 2}, "Zr": {"5": 1, "6": 5, "7": 12, "8": 2}}, "structure_before_relaxing_made_from_the_r2scan_host": {"lattice_angstrom": [[10.869, -0.009, 0.049], [-0.009, 10.993, -0.006], [0.049, -0.006, 10.431]], "positions_angstrom": {"Al1": [4.54, 2.2, 2.85], "Al2": [7.23, 6.58, 1.4], "Al3": [8.77, 4.85, 7.53], "Al4": [7.01, 7.08, 8.87], "Al5": [2.07, 6.8, 0.19], "Al6": [7.71, 7.57, 6.02], "Al7": [2.4, 2.73, 5.15], "Al8": [10.61, 6.17, 1.85], "Al9": [3.78, 3.19, 8.09], "Al10": [0.81, 1.35, 6.95], "Al11": [2.2, 9.69, 9.17], "Al12": [6.32, 4.21, 2.94], "Al13": [1.89, 7.08, 7.37], "Al14": [0.9, 4.27, 7.18], "Al15": [6.48, 4.08, 9.86], "Al16": [10.73, 0.27, 9.33], "Al17": [2.63, 1.6, 0.32], "Al18": [9.0, 5.16, 4.29], "Al19": [6.86, 0.26, 3.56], "Al20": [4.09, 6.06, 8.89], "O21": [10.3, 10.08, 3.22], "O22": [1.22, 5.75, 6.29], "O23": [7.69, 0.36, 1.95], "O24": [5.91, 7.18, 5.48], "O25": [10.47, 1.78, 8.33], "O26": [1.42, 1.98, 3.73], "O27": [4.53, 3.98, 2.56], "O28": [4.63, 10.39, 7.67], "O29": [9.18, 8.86, 5.87], "O30": [0.25, 7.78, 7.9], "O31": [10.21, 2.39, 2.43], "O32": [8.55, 1.32, 4.14], "O33": [1.42, 8.1, 5.55], "O34": [4.32, 8.1, 2.23], "O35": [5.29, 10.44, 3.0], "O36": [7.63, 3.9, 8.44], "O37": [5.32, 7.36, 8.68], "O38": [1.88, 6.07, 2.02], "O39": [0.51, 9.73, 10.02], "O40": [10.82, 4.63, 1.04], "O41": [3.54, 6.63, 4.18], "O42": [6.42, 0.64, 5.35], "O43": [9.19, 2.91, 10.43], "O44": [3.74, 6.48, 6.97], "O45": [0.26, 7.19, 0.34], "O46": [8.87, 6.48, 2.0], "O47": [2.47, 8.55, 0.35], "O48": [7.41, 9.53, 4.18], "O49": [6.85, 8.86, 7.02], "O50": [2.08, 10.28, 2.38], "O51": [0.95, 1.31, 10.34], "O52": [6.52, 2.17, 9.91], "O53": [3.2, 10.86, 10.04], "O54": [3.78, 2.18, 9.52], "O55": [10.35, 4.6, 8.26], "O56": [3.42, 3.81, 6.41], "O57": [3.84, 1.22, 1.6], "O58": [3.95, 1.98, 4.45], "O59": [6.32, 2.14, 3.16], "O60": [8.75, 4.31, 5.85], "O61": [2.49, 1.23, 6.31], "O62": [0.74, 2.95, 6.05], "O63": [5.01, 1.94, 7.36], "O64": [8.09, 3.92, 3.42], "O65": [10.67, 5.2, 3.64], "O66": [2.02, 3.2, 0.94], "O67": [2.32, 4.39, 4.16], "O68": [6.96, 5.92, 10.2], "O69": [0.12, 7.64, 2.97], "O70": [9.61, 9.98, 8.11], "O71": [7.2, 0.06, 8.56], "O72": [9.12, 0.4, 10.19], "O73": [4.91, 4.48, 8.81], "O74": [3.83, 6.16, 0.27], "O75": [8.26, 1.65, 6.8], "O76": [1.89, 3.52, 8.45], "O77": [9.44, 9.06, 1.13], "O78": [2.25, 6.23, 8.94], "O79": [1.17, 10.76, 7.96], "O80": [8.04, 6.51, 7.5], "O81": [5.61, 10.26, 0.19], "O82": [6.89, 3.91, 1.23], "O83": [6.0, 4.2, 4.88], "O84": [10.73, 0.31, 5.83], "O85": [6.07, 6.02, 2.65], "O86": [2.76, 8.61, 7.89], "O87": [4.41, 9.47, 5.24], "O88": [7.09, 8.33, 1.95], "O89": [8.47, 6.82, 4.56], "O90": [7.97, 8.31, 9.63], "Zr91": [5.14, 0.71, 9.17], "Zr92": [10.55, 0.92, 3.88], "Zr93": [4.37, 0.57, 5.95], "Zr94": [3.9, 10.02, 1.46], "Zr95": [7.96, 10.5, 6.7], "Zr96": [8.28, 1.89, 8.83], "Zr97": [4.37, 5.26, 5.45], "Zr98": [0.68, 9.19, 1.63], "Zr99": [0.15, 9.37, 6.51], "Zr100": [9.99, 8.29, 9.5], "Zr101": [1.05, 3.66, 2.59], "Zr102": [7.61, 10.09, 0.36], "Zr103": [0.35, 3.29, 9.92], "Zr104": [8.88, 8.44, 3.13], "Zr105": [4.71, 8.46, 6.99], "Zr106": [7.42, 2.65, 5.23], "Zr107": [8.27, 2.4, 1.75], "Zr108": [3.98, 5.94, 2.19], "Zr109": [5.53, 8.5, 3.76], "Zr110": [1.43, 6.46, 4.34], "Cu111": [5.9, 10.22, 6.26]}}, "gap_in_hse06_ev": 4.98, "gap_in_r2scan_ev": 3.8, "levels": [{"charges": "+3/+2", "above_valence_edge_in_hse06_ev": 0.69, "below_conduction_edge_in_hse06_ev": 4.29, "above_valence_edge_in_r2scan_ev": 0.38}, {"charges": "+2/+1", "above_valence_edge_in_hse06_ev": 2.27, "below_conduction_edge_in_hse06_ev": 2.71, "above_valence_edge_in_r2scan_ev": 1.38}, {"charges": "+1/0", "above_valence_edge_in_hse06_ev": 4.68, "below_conduction_edge_in_hse06_ev": 0.29, "above_valence_edge_in_r2scan_ev": 3.74}, {"charges": "0/−1", "above_valence_edge_in_hse06_ev": 2.82, "below_conduction_edge_in_hse06_ev": 2.16, "above_valence_edge_in_r2scan_ev": 1.98}, {"charges": "+1/−1", "above_valence_edge_in_hse06_ev": 3.75, "below_conduction_edge_in_hse06_ev": 1.23, "above_valence_edge_in_r2scan_ev": 2.86}], "vertical_levels": [{"from_charge": "+3", "to_charge": "+2", "above_valence_edge_in_hse06_ev": 2.02, "below_conduction_edge_in_hse06_ev": 2.95}, {"from_charge": "+2", "to_charge": "+3", "above_valence_edge_in_hse06_ev": -0.53, "below_conduction_edge_in_hse06_ev": 5.51, "notes_on_hse06": ["Here it lies within the valence band."]}, {"from_charge": "+2", "to_charge": "+1", "above_valence_edge_in_hse06_ev": 3.94, "below_conduction_edge_in_hse06_ev": 1.04}, {"from_charge": "+1", "to_charge": "+2", "above_valence_edge_in_hse06_ev": 0.79, "below_conduction_edge_in_hse06_ev": 4.18}, {"from_charge": "0", "to_charge": "+1", "above_valence_edge_in_hse06_ev": 1.57, "below_conduction_edge_in_hse06_ev": 3.41}, {"from_charge": "0", "to_charge": "−1", "above_valence_edge_in_hse06_ev": 4.08, "below_conduction_edge_in_hse06_ev": 0.89}, {"from_charge": "−1", "to_charge": "0", "above_valence_edge_in_hse06_ev": 1.6, "below_conduction_edge_in_hse06_ev": 3.38}], "u_by_charge_in_hse06_ev": {"+2": 1.58, "+1": 2.42, "0": -1.87}, "states_in_hse06": [{"charge": "+3", "unpaired_electrons": 0, "carriers": "on or beside the defect", "lowest_of_the_charges_tried_at_fermi_levels": "below 0.69 eV", "formation_energy_in_r2scan_ev": -1.58, "correction_included_in_hse06_ev": 1.45, "bonds_of_the_added_Cu": "O at 1.74, O at 1.83, O at 1.84, O at 1.86, O at 2.18 Å", "other_minima": [{"uncorrected_energy_over_this_in_hse06_ev": 0.21, "unpaired_electrons": 2}, {"uncorrected_energy_over_this_in_hse06_ev": 0.32, "unpaired_electrons": 2}, {"uncorrected_energy_over_this_in_hse06_ev": 0.39, "unpaired_electrons": 0}], "unpaired_electrons_tried_in_either_method": [0, 2], "starts": {"HSE06": 5, "r²SCAN": 39}, "largest_force_ev_per_angstrom": 0.02, "relaxed_positions_of_atoms_that_moved_over_0.15_angstrom": {"Al2": [7.29, 6.46, 1.53], "Al6": [7.83, 7.72, 6.12], "Al18": [8.98, 5.31, 4.17], "Al19": [6.87, 0.48, 3.5], "O23": [7.89, 0.59, 1.96], "O24": [6.09, 7.5, 5.51], "O25": [10.38, 1.65, 8.34], "O31": [10.14, 2.49, 2.59], "O32": [8.51, 1.27, 4.3], "O35": [5.63, 10.4, 2.66], "O42": [6.35, 0.83, 5.25], "O43": [9.2, 2.65, 10.41], "O46": [8.91, 6.38, 2.2], "O48": [7.53, 9.79, 4.18], "O49": [7.0, 9.09, 7.11], "O52": [6.47, 2.22, 9.78], "O56": [3.2, 3.73, 6.49], "O60": [8.67, 4.52, 5.79], "O61": [2.36, 1.1, 6.15], "O63": [4.83, 1.96, 7.39], "O70": [9.75, 9.89, 8.24], "O71": [7.09, 0.4, 7.84], "O72": [8.36, 0.05, 9.89], "O75": [8.35, 1.99, 6.67], "O80": [8.14, 6.64, 7.6], "O81": [5.64, 10.22, 0.0], "O84": [10.49, 0.28, 5.89], "O87": [4.51, 9.6, 5.16], "O88": [7.18, 8.21, 2.16], "O89": [8.54, 6.94, 4.65], "O90": [7.87, 8.43, 9.68], "Zr95": [8.13, 10.91, 6.02], "Zr96": [8.22, 2.0, 8.71], "Zr97": [4.11, 5.09, 5.42], "Zr102": [7.35, 9.95, 0.96], "Zr104": [9.04, 8.46, 3.31], "Zr106": [7.4, 2.9, 5.19], "Zr107": [8.28, 2.58, 1.74], "Cu111": [7.6, 9.93, 8.62]}}, {"charge": "+2", "unpaired_electrons": 1, "carriers": "on or beside the defect", "lowest_of_the_charges_tried_at_fermi_levels": "above 0.69 eV and below 2.27 eV", "formation_energy_in_r2scan_ev": -1.2, "correction_included_in_hse06_ev": 0.78, "bonds_of_the_added_Cu": "O at 1.81, O at 1.92, O at 1.92, O at 2.11, O at 2.12 Å", "atoms_with_most_spin": [{"atom": "Cu111", "spin": 0.68}, {"atom": "O71", "spin": 0.1, "from_the_added_atom_angstrom": 1.8, "bonds": "Cu at 1.81, Zr at 2.09, Zr at 2.15, Zr at 2.33 Å"}], "unpaired_electrons_tried_in_either_method": [1], "starts": {"HSE06": 2, "r²SCAN": 22}, "largest_force_ev_per_angstrom": 0.013, "relaxed_positions_of_atoms_that_moved_over_0.15_angstrom": {"Al6": [7.8, 7.7, 6.08], "Al18": [8.98, 5.29, 4.15], "Al19": [6.84, 0.47, 3.51], "O23": [7.84, 0.58, 1.98], "O24": [6.05, 7.44, 5.46], "O29": [9.26, 8.95, 5.7], "O31": [10.14, 2.47, 2.57], "O32": [8.5, 1.25, 4.3], "O35": [5.5, 10.46, 2.79], "O42": [6.35, 0.82, 5.28], "O43": [9.19, 2.73, 10.4], "O46": [8.92, 6.38, 2.18], "O48": [7.51, 9.78, 4.18], "O49": [7.01, 9.1, 6.97], "O50": [2.21, 10.18, 2.39], "O56": [3.22, 3.74, 6.49], "O60": [8.69, 4.5, 5.76], "O61": [2.36, 1.09, 6.18], "O63": [4.84, 1.96, 7.38], "O70": [9.73, 9.79, 8.14], "O71": [7.1, 0.43, 7.91], "O72": [8.77, 0.07, 9.96], "O75": [8.38, 1.98, 6.65], "O77": [9.48, 9.0, 1.27], "O80": [8.14, 6.63, 7.56], "O81": [5.77, 10.26, 0.03], "O84": [10.51, 0.28, 5.89], "O88": [7.2, 8.28, 2.14], "Zr95": [8.08, 10.88, 6.07], "Zr96": [8.25, 1.99, 8.69], "Zr97": [4.14, 5.09, 5.41], "Zr102": [7.56, 9.97, 0.87], "Zr104": [9.05, 8.47, 3.33], "Zr106": [7.41, 2.88, 5.18], "Zr107": [8.27, 2.57, 1.72], "Cu111": [7.66, 9.86, 8.61]}}, {"charge": "+1", "unpaired_electrons": 0, "carriers": "on or beside the defect", "lowest_of_the_charges_tried_at_fermi_levels": "above 2.27 eV and below 3.75 eV", "formation_energy_in_r2scan_ev": 0.18, "correction_included_in_hse06_ev": 0.29, "bonds_of_the_added_Cu": "O at 1.88, O at 1.91, O at 1.96, O at 2.32, Zr at 2.58 Å", "other_minima": [{"uncorrected_energy_over_this_in_hse06_ev": 0.25, "unpaired_electrons": 0}], "unpaired_electrons_tried_in_either_method": [0, 2], "starts": {"HSE06": 3, "r²SCAN": 24}, "largest_force_ev_per_angstrom": 0.034, "relaxed_positions_of_atoms_that_moved_over_0.15_angstrom": {"Al4": [7.04, 6.94, 8.93], "Al19": [6.82, 0.43, 3.52], "O23": [7.75, 0.56, 1.97], "O24": [5.95, 7.32, 5.41], "O29": [9.24, 8.91, 5.69], "O32": [8.49, 1.23, 4.29], "O42": [6.34, 0.78, 5.31], "O48": [7.48, 9.75, 4.16], "O49": [6.91, 9.08, 6.76], "O56": [3.26, 3.76, 6.46], "O60": [8.7, 4.45, 5.77], "O61": [2.37, 1.11, 6.2], "O63": [4.86, 1.94, 7.36], "O70": [9.65, 9.81, 8.14], "O71": [7.12, 0.33, 8.04], "O72": [9.0, 0.26, 10.09], "O75": [8.33, 1.91, 6.68], "O84": [10.53, 0.28, 5.89], "O88": [7.17, 8.35, 2.09], "O90": [7.96, 8.18, 9.8], "Zr95": [8.03, 10.81, 6.15], "Zr97": [4.18, 5.13, 5.4], "Zr102": [7.66, 10.04, 0.68], "Zr104": [9.01, 8.48, 3.28], "Zr106": [7.39, 2.82, 5.19], "Cu111": [7.39, 9.55, 8.6]}}, {"charge": "0", "unpaired_electrons": 1, "carriers": "on or beside the defect", "formation_energy_in_r2scan_ev": 3.91, "bonds_of_the_added_Cu": "O at 2.01, O at 2.01, O at 2.13, Al at 2.54, Zr at 2.67, Zr at 2.78 Å", "atoms_with_most_spin": [{"atom": "Cu111", "spin": 0.33}, {"atom": "Zr102", "spin": 0.12, "from_the_added_atom_angstrom": 2.7, "bonds": "O at 1.95, O at 2.04, O at 2.09, O at 2.12, O at 2.12, Cu at 2.67 Å"}, {"atom": "O90", "spin": 0.11, "from_the_added_atom_angstrom": 3.0, "bonds": "Al at 1.81, Al at 1.90, Zr at 2.08 Å"}], "other_minima": [{"uncorrected_energy_over_this_in_hse06_ev": -0.41, "unpaired_electrons": 1, "carriers": "some trapped elsewhere in the film"}], "unpaired_electrons_tried_in_either_method": [1], "starts": {"HSE06": 2, "r²SCAN": 28}, "largest_force_ev_per_angstrom": 0.012, "relaxed_positions_of_atoms_that_moved_over_0.15_angstrom": {"Al2": [7.51, 5.91, 1.19], "Al4": [7.02, 6.87, 9.09], "Al6": [7.41, 7.34, 6.11], "Al9": [3.61, 3.1, 8.01], "Al15": [6.24, 3.95, 9.36], "Al18": [9.01, 5.36, 4.14], "Al19": [6.84, 0.49, 3.56], "O21": [10.37, 10.24, 3.09], "O23": [7.76, 0.57, 1.98], "O29": [9.45, 9.16, 5.44], "O34": [4.45, 8.19, 2.24], "O36": [7.57, 3.78, 8.16], "O42": [6.4, 0.87, 5.34], "O46": [8.88, 6.3, 2.35], "O48": [7.44, 9.85, 4.29], "O49": [6.93, 8.93, 6.76], "O60": [8.82, 4.5, 5.8], "O64": [8.12, 3.92, 3.58], "O68": [6.48, 5.53, 10.1], "O70": [9.46, 9.72, 7.97], "O71": [7.08, 0.23, 8.16], "O72": [9.02, 0.18, 10.07], "O73": [4.72, 4.45, 8.54], "O75": [8.46, 1.71, 6.72], "O76": [1.78, 3.38, 8.4], "O82": [7.24, 4.11, 1.39], "O85": [6.18, 6.06, 2.54], "O88": [7.22, 8.59, 2.27], "O89": [8.42, 6.95, 4.73], "O90": [8.4, 6.92, 10.26], "Zr95": [8.06, 10.66, 6.2], "Zr100": [9.87, 8.22, 9.57], "Zr102": [7.62, 10.02, 0.8], "Zr104": [8.98, 8.54, 3.38], "Zr106": [7.54, 2.83, 5.32], "Zr107": [8.38, 2.54, 1.83], "Zr108": [4.13, 6.07, 2.12], "Zr109": [5.65, 8.63, 3.75], "Cu111": [7.48, 9.33, 8.65]}}, {"charge": "−1", "unpaired_electrons": 0, "carriers": "on or beside the defect", "lowest_of_the_charges_tried_at_fermi_levels": "above 3.75 eV", "formation_energy_in_r2scan_ev": 5.89, "correction_included_in_hse06_ev": -0.11, "bonds_of_the_added_Cu": "O at 2.05, O at 2.05, O at 2.21, Al at 2.38, Zr at 2.59, Zr at 2.68 Å", "unpaired_electrons_tried_in_either_method": [0], "starts": {"HSE06": 1, "r²SCAN": 25}, "largest_force_ev_per_angstrom": 0.041, "relaxed_positions_of_atoms_that_moved_over_0.15_angstrom": {"Al2": [7.56, 5.85, 1.16], "Al4": [7.08, 6.98, 9.14], "Al6": [7.4, 7.31, 6.13], "Al9": [3.65, 3.1, 8.03], "Al15": [6.29, 3.99, 9.49], "Al18": [9.0, 5.35, 4.16], "Al19": [6.85, 0.46, 3.55], "O21": [10.33, 10.23, 3.01], "O23": [7.75, 0.55, 1.97], "O24": [5.76, 7.13, 5.46], "O29": [9.5, 9.2, 5.37], "O34": [4.46, 8.18, 2.24], "O36": [7.61, 3.8, 8.27], "O37": [5.39, 7.32, 8.54], "O42": [6.41, 0.86, 5.32], "O46": [8.88, 6.28, 2.38], "O48": [7.44, 9.83, 4.29], "O49": [6.96, 8.92, 6.76], "O60": [8.79, 4.48, 5.81], "O68": [6.45, 5.65, 10.16], "O70": [9.48, 9.97, 7.81], "O71": [7.07, 0.18, 8.21], "O72": [9.02, 0.2, 10.08], "O73": [4.75, 4.44, 8.61], "O75": [8.42, 1.71, 6.73], "O76": [1.81, 3.39, 8.41], "O77": [9.4, 8.89, 1.17], "O80": [7.92, 6.43, 7.57], "O82": [7.22, 4.06, 1.32], "O84": [10.9, 0.35, 5.79], "O85": [6.2, 6.01, 2.54], "O88": [7.2, 8.57, 2.26], "O89": [8.43, 6.95, 4.75], "O90": [8.63, 6.57, 10.2], "Zr95": [8.09, 10.62, 6.24], "Zr100": [9.82, 8.09, 9.58], "Zr102": [7.61, 9.97, 0.74], "Zr104": [8.97, 8.53, 3.36], "Zr106": [7.54, 2.8, 5.29], "Zr107": [8.39, 2.49, 1.83], "Zr108": [4.17, 6.07, 2.11], "Zr109": [5.65, 8.64, 3.77], "Cu111": [7.58, 9.26, 8.68]}}]}